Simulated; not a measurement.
{"formula": "C12H14N2O5", "space_group": "P-1", "property": "spin–orbit splittings at the band edges", "method": {"name": "r²SCAN with spin–orbit coupling", "program": "dft", "known_error": "In our tests on 11 semiconductors with no atom heavier than tellurium, r²SCAN's split-off energies were typically 5% under the measured ones (in Carrier and Wei, arXiv:cond-mat/0403409), while its gaps are usually too narrow, and its spin splittings have had only one test against measurement (Sakano et al., arXiv:1205.3005)."}, "notes": ["The bands, and so the gap, were made self-consistent with spin–orbit coupling, with no atom moved.", "The crystal has an inversion, which with time reversal keeps every level twofold, so no band's spins are split.", "Coordinates of k are in the reciprocal axes of the conventional cell.", "The remaining notes are on the crystal's structure and ground state.", "In a crystal of molecules, the gap in r²SCAN+rVV10 was typically 35 to 45% narrower than by G₀W₀ in our tests."], "structure": {"cell": {"a": 6.389, "b": 6.858, "c": 13.815, "alpha": 93.97, "beta": 97.62, "gamma": 103.51}, "sites": [["C", "2i", 0.0042, 0.2643, 0.1253], ["C", "2i", 0.1299, 0.1977, 0.2131], ["C", "2i", 0.1548, 0.3287, 0.0501], ["C", "2i", 0.2168, 0.0203, 0.1811], ["C", "2i", 0.2356, 0.4303, 0.4766], ["C", "2i", 0.2519, 0.3262, 0.5584], ["C", "2i", 0.261, 0.6373, 0.4909], ["C", "2i", 0.2928, 0.4278, 0.6526], ["C", "2i", 0.2998, 0.7423, 0.5837], ["C", "2i", 0.307, 0.1959, 0.035], ["C", "2i", 0.3149, 0.636, 0.6649], ["C", "2i", 0.3157, 0.3094, 0.7385], ["H", "2i", 0.0254, 0.1522, 0.2681], ["H", "2i", 0.0643, 0.6112, 0.8521], ["H", "2i", 0.0642, 0.3356, 0.9779], ["H", "2i", 0.1334, 0.8604, 0.9073], ["H", "2i", 0.083, 0.8841, 0.1628], ["H", "2i", 0.205, 0.3537, 0.4032], ["H", "2i", 0.2327, 0.1648, 0.5494], ["H", "2i", 0.2653, 0.3233, 0.2467], ["H", "2i", 0.2591, 0.4807, 0.0721], ["H", "2i", 0.3173, 0.9032, 0.5934], ["H", "2i", 0.3321, 0.9871, 0.2393], ["H", "2i", 0.3439, 0.7149, 0.7379], ["H", "2i", 0.3643, 0.3328, 0.8807], ["H", "2i", 0.4295, 0.9691, 0.0797], ["O", "2i", 0.2109, 0.6532, 0.3233], ["O", "2i", 0.2528, 0.9291, 0.4178], ["O", "2i", 0.3111, 0.1301, 0.7292], ["O", "2i", 0.3432, 0.4189, 0.8237], ["O", "2i", 0.4146, 0.2146, 0.9645], ["N", "2i", 0.241, 0.7476, 0.4046], ["N", "2i", 0.3286, 0.0589, 0.0961]], "relaxed_in": "r²SCAN+rVV10", "starting_structure": "a measured one from the Crystallography Open Database"}, "values": {"r²SCAN_gap_without_the_coupling_eV": 2.54, "r²SCAN_gap_with_the_coupling_eV": 2.54, "valence_top_at": "near k = (0, 0, 0.46)", "conduction_bottom_at": "zone-boundary point k = (0, 0.5, 0)", "valence_spin_splitting_meV": 0, "valence_spin_splitting_coefficient_α_eV_Å": 0, "conduction_spin_splitting_meV": 0, "conduction_spin_splitting_coefficient_α_eV_Å": 0}, "ground_state": {"method": "r²SCAN+rVV10", "program": "dft", "energy_above_hull_meV_per_atom": 256, "magnetic_order": "none"}, "notes_on_the_results": {"notes": ["Without the coupling, neither edge is a threefold level that lies clear of the other bands, so no split-off energy is given.", "The remaining notes are on the crystal's structure and ground state.", "Its volume ends 7% smaller than in the measured structure from which it began. The calculation leaves out thermal and zero-point expansion."]}, "run_times": {"this_property": ["r²SCAN single point, 2 runs (66 atoms): 12 s (18 k-points) and 17 s (72 k-points) on 16 vCPUs.", "r²SCAN single point with band energies, 3 runs (66 atoms, 18 k-points): from 10 s (bands at 15 k-points) to 21 s (bands at 78 k-points) on 16 vCPUs (AMD EPYC), summing to 51 s.", "r²SCAN+SOC single point with band energies (66 atoms, 18 k-points, with a search for the band edges over many further k-points): 24 s on 16 vCPUs (AMD EPYC).", "Together these used 28 vCPU-minutes."]}}